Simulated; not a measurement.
{"formula": "LiBa4CuO4(CO3)2", "space_group": "I-42m", "property": "phonon spectrum", "method": {"name": "harmonic phonons by finite displacements in r²SCAN", "program": "The DFT code for the forces and phonopy 4.13 for the interpolation, with our own scripts for the force constants and sums", "known_error": "In our tests of r²SCAN on insulators without moments, the highest optical frequency at Γ, without any longitudinal shift, was typically 1.3% from the measured one (91 crystals) and the entropy at 298 K 1.2% (62), with nine in ten within about 6 and 4%, but one soft polar mode was 30% too low."}, "notes": ["The force constants are from frozen waves at 4 distinct wavevectors, on a superlattice that is at least 11 Å across.", "The LO–TO splitting is from Born charges and ε∞ found by perturbation theory with r²SCAN.", "The optical frequencies at Γ are without the shift of the longitudinal modes.", "The sums over the modes are given whether or not the crystal survives to each temperature, and leave out anharmonicity and thermal expansion.", "An instability between the calculated wavevectors could be missed, as could a weak one to a uniform strain.", "The Debye temperature is that of a Debye spectrum with the same mean frequency, and can lie far from the usual one, which rests on the sound waves.", "The dispersion's lines are in the reciprocal axes of the conventional cell, and run from Γ up to the wave that doubles the primitive cell. A point with * is interpolated, which is least sure for the lowest branches, and can make a real mode imaginary. At ζ = 0 the longitudinal modes have their shift for that direction.", "Wavevectors q are in the reciprocal axes of the conventional cell.", "The remaining notes are on the crystal's structure and ground state.", "In our tests on oxides and fluorides of Cu or Ag that is beyond divalent, the gap in r²SCAN was typically 45 to 65% narrower than HSE06's, which may itself be too wide."], "structure": {"cell": {"a": 5.761, "c": 15.256}, "sites": [["Li", "2a", 0, 0, 0], ["Ba", "8h", 0, 0.5, 0.1178], ["Cu", "2b", 0, 0, 0.5], ["C", "4e", 0, 0, 0.2262], ["O", "4e", 0, 0, 0.1409], ["O", "8i", 0.1381, 0.1381, 0.2666], ["O", "8i", 0.2269, 0.2269, 0.5015]], "relaxed_in": "r²SCAN", "starting_structure": "a calculated one from the Materials Project"}, "values": {"has_imaginary_modes": false, "highest_frequency_cm-1": 1485, "optical_frequencies_at_gamma_cm-1": [62, 62, 79, 79, 81, 81, 99, 110, 114, 114, 138, 145, 152, 152, 166, 168, 172, 172, 186, 186, 187, 201, 201, 213, 213, 226, 237, 237, 242, 251, 292, 386, 404, 404, 458, 462, 572, 572, 581, 672, 675, 692, 692, 862, 862, 1076, 1077, 1404, 1405, 1457, 1457], "highest_longitudinal_frequency_at_gamma_cm-1": 1485, "frequencies_at_zone_boundary_cm-1": {"q = (0, 0, 1)": [37, 37, 59, 59, 71, 71, 77, 87, 87, 87, 113, 113, 120, 129, 147, 151, 151, 164, 166, 166, 193, 193, 194, 200, 200, 213, 213, 222, 226, 237, 237, 241, 242, 292, 404, 404, 450, 459, 467, 572, 572, 581, 672, 676, 692, 692, 861, 861, 1076, 1077, 1403, 1458, 1458, 1469], "q = (1/2, 0, 1/2)": [58, 66, 67, 71, 86, 86, 94, 96, 97, 99, 108, 116, 125, 126, 141, 144, 157, 163, 173, 174, 183, 189, 200, 203, 209, 212, 224, 226, 230, 244, 248, 254, 282, 334, 360, 388, 426, 454, 484, 538, 568, 605, 673, 674, 695, 695, 864, 864, 1076, 1076, 1395, 1398, 1474, 1474], "q = (1/2, 1/2, 0)": [72, 72, 74, 76, 76, 80, 86, 87, 88, 92, 96, 110, 130, 140, 145, 155, 159, 163, 164, 178, 178, 185, 195, 198, 199, 200, 208, 232, 253, 254, 263, 290, 297, 311, 330, 409, 410, 411, 509, 557, 571, 572, 673, 674, 697, 697, 862, 862, 1076, 1076, 1388, 1391, 1475, 1478]}, "dispersion_cm-1": {"(ζ, 0, 0)": {"ζ = 0": [0, 0, 0, 62, 63, 79, 81, 81, 94, 99, 110, 114, 115, 138, 145, 152, 166, 166, 168, 172, 186, 186, 187, 201, 201, 206, 213, 226, 236, 237, 242, 251, 279, 292, 386, 404, 426, 458, 462, 572, 581, 596, 672, 675, 692, 693, 861, 865, 1075, 1077, 1404, 1405, 1457, 1485], "ζ = 1/2*": [56, 60, 71, 77, 84, 87, 93, 95, 97, 99, 107, 118, 119, 131, 142, 142, 157, 162, 173, 174, 183, 189, 199, 203, 209, 213, 224, 225, 230, 245, 247, 255, 283, 332, 362, 388, 426, 454, 484, 538, 568, 605, 673, 674, 694, 695, 864, 864, 1076, 1076, 1392, 1401, 1473, 1475], "ζ = 1": [37, 37, 59, 59, 71, 71, 77, 87, 87, 87, 113, 113, 120, 129, 147, 151, 151, 164, 166, 166, 193, 193, 194, 200, 200, 213, 213, 222, 226, 237, 237, 241, 242, 292, 404, 404, 450, 459, 467, 572, 572, 581, 672, 676, 692, 692, 861, 861, 1076, 1077, 1403, 1458, 1458, 1469]}, "(ζ, ζ, 0)": {"ζ = 0": [0, 0, 0, 62, 63, 79, 81, 81, 94, 99, 110, 114, 115, 138, 145, 152, 166, 166, 168, 172, 186, 186, 187, 201, 201, 206, 213, 226, 236, 237, 242, 251, 279, 292, 386, 404, 426, 458, 462, 572, 581, 596, 672, 675, 692, 693, 861, 865, 1075, 1077, 1404, 1405, 1457, 1485], "ζ = 1/4*": [49, 54, 63, 66, 82, 87, 91, 93, 96, 106, 110, 111, 118, 135, 137, 141, 145, 168, 171, 179, 185, 187, 187, 200, 202, 207, 221, 234, 235, 247, 248, 278, 279, 307, 364, 401, 416, 445, 480, 566, 572, 589, 673, 675, 694, 695, 862, 864, 1076, 1077, 1394, 1396, 1466, 1483], "ζ = 1/2": [72, 72, 74, 76, 76, 80, 86, 87, 88, 92, 96, 110, 130, 140, 145, 155, 159, 163, 164, 178, 178, 185, 195, 198, 199, 200, 208, 232, 253, 254, 263, 290, 297, 311, 330, 409, 410, 411, 509, 557, 571, 572, 673, 674, 697, 697, 862, 862, 1076, 1076, 1388, 1391, 1475, 1478]}, "(0, 0, ζ)": {"ζ = 0": [0, 0, 0, 62, 62, 79, 79, 81, 81, 99, 110, 114, 114, 145, 152, 152, 166, 168, 172, 172, 186, 186, 187, 201, 201, 213, 213, 213, 226, 237, 237, 242, 251, 298, 404, 404, 451, 459, 462, 572, 572, 581, 672, 675, 692, 692, 861, 861, 1076, 1077, 1404, 1457, 1457, 1468], "ζ = 1/2*": [25, 25, 53, 60, 60, 77, 77, 84, 84, 85, 113, 113, 122, 144, 148, 151, 151, 165, 169, 169, 190, 190, 192, 200, 200, 213, 213, 218, 226, 237, 237, 242, 246, 295, 404, 404, 451, 459, 464, 572, 572, 581, 672, 676, 692, 692, 861, 861, 1075, 1077, 1404, 1457, 1457, 1469], "ζ = 1": [37, 37, 59, 59, 71, 71, 77, 87, 87, 87, 113, 113, 120, 129, 147, 151, 151, 164, 166, 166, 193, 193, 194, 200, 200, 213, 213, 222, 226, 237, 237, 241, 242, 292, 404, 404, 450, 459, 467, 572, 572, 581, 672, 676, 692, 692, 861, 861, 1076, 1077, 1403, 1458, 1458, 1469]}}, "density_of_states": {"bin_width_cm-1": 100, "percent_of_modes": [17, 27, 17, 5, 6, 5, 8, 0, 4, 0, 4, 0, 0, 3, 5]}, "mean_frequency_cm-1": 400, "mean_frequency_by_element_cm-1": {"Li": 240, "Ba": 107, "Cu": 277, "C": 995, "O": 427}, "debye_temperature_of_the_mean_frequency_K": 768, "widest_gap_cm-1": 311, "branch_groups": [{"branches": 39, "range_cm-1": [0, 509], "kinetic_energy_percent": {"O": 53, "Ba": 31}}, {"branches": 3, "range_cm-1": [538, 605], "kinetic_energy_percent": {"O": 78, "Cu": 20}}, {"branches": 2, "range_cm-1": [671, 676], "kinetic_energy_percent": {"O": 92}}, {"branches": 2, "range_cm-1": [692, 697], "kinetic_energy_percent": {"O": 92}}, {"branches": 2, "range_cm-1": [861, 865], "kinetic_energy_percent": {"C": 80, "O": 20}}, {"branches": 2, "range_cm-1": [1075, 1077], "kinetic_energy_percent": {"O": 100}}, {"branches": 4, "range_cm-1": [1388, 1485], "kinetic_energy_percent": {"C": 72, "O": 27}}], "zero_point_energy_meV_per_atom": 74.4, "vibrational_free_energy_meV_per_atom": {"50 K": 74, "100 K": 71, "200 K": 58, "298 K": 38, "600 K": -61, "1000 K": -246}, "vibrational_entropy_J_per_K_mol_atoms": {"50 K": 2.4, "100 K": 7.7, "200 K": 16.9, "298 K": 23.8, "600 K": 38.1, "1000 K": 49.9}, "isochoric_heat_capacity_J_per_K_mol_atoms": {"50 K": 4.9, "100 K": 10.5, "200 K": 15.8, "298 K": 18.5, "600 K": 22.2, "1000 K": 23.8}, "isochoric_specific_heat_at_298_K_J_per_g_K": 0.415, "mean_on_site_force_constant_N_per_m": {"Li": 27, "Ba": 111, "Cu": 397, "C": 870, "O": 277}, "rms_displacement_along_one_axis_at_298_K_Å": {"Li": 0.199, "Ba": 0.087, "Cu": 0.076, "C": 0.092, "O": 0.119}, "rms_displacement_along_one_axis_at_0_K_Å": {"Li": 0.112, "Ba": 0.037, "Cu": 0.038, "C": 0.054, "O": 0.066}, "rms_displacement_by_axis_at_298_K_Å": {"Li": {"c": 0.143, "perpendicular to c": 0.221}, "Ba": {"c": 0.086, "perpendicular to c": 0.088}, "Cu": {"c": 0.079, "perpendicular to c": 0.074}, "C": {"c": 0.091, "perpendicular to c": 0.092}, "O": {"c": 0.125, "perpendicular to c": 0.115}}}, "ground_state": {"method": "r²SCAN", "program": "dft", "energy_above_hull_meV_per_atom": 0, "magnetic_order": "none"}, "notes_on_the_results": {"notes": ["The zone's boundary is listed only where a wave doubles the cell. The softest mode there has 66% of its kinetic energy on Ba and 23% on O, and moves the atoms mostly perpendicular to c. O moves furthest."]}, "run_times": {"this_property": ["r²SCAN single point (18 atoms, 128 k-points): 25 s on 4 vCPUs (AMD EPYC).", "r²SCAN single point, 72 runs: from 14 s (18 atoms, 128 k-points) to 35 s (36 atoms, 64 k-points) on 16 vCPUs (AMD EPYC), summing to 32 min.", "r²SCAN DFPT permittivity and Born charges with their ground state (18 atoms, 75 k-points, further k-points of its own for the field's response): 19 s on 16 vCPUs (AMD EPYC).", "phonopy, phonon spectrum and thermal properties from given force constants (18 atoms): 5 s on 4 vCPUs (AMD EPYC).", "phonopy, phonon density of states from given force constants (18 atoms): 3 s on 4 vCPUs (AMD EPYC).", "phonopy, phonon dispersion from given force constants (18 atoms): 1 s on 4 vCPUs (AMD EPYC).", "Together these used 8.5 vCPU-hours."]}}